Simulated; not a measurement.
{"formula": "VAg2Au8", "space_group": "P-1", "property": "relaxed structure and formation energy", "method": {"name": "r²SCAN", "program": "dft", "known_error": "On magnetic metals in our tests, it missed measured formation enthalpies by 0.08 eV per atom and volumes by 2% on average. Its competing phases and elements may have used any of our builds. Put on one zero, their energies agreed within 0.13 meV per atom in nine of ten, but about one magnetic run in fifty ended in another state."}, "notes": ["A learned potential took the relaxation's first steps, and DFT finished it. No distortion of lower symmetry was looked for, except any that an order of spins or orbitals brings, so the crystal may be unstable against one.", "The values with spin–orbit coupling rest on a further run, with no atom moved and the spins started along c. All the others leave it out.", "The hull is built from a list of measured and predicted phases of these elements, in the same method. Most of those were relaxed by a learned potential and then loosely by DFT, which in a few left the potential's cell as it was.", "In our tests the cohesive energies of 22 transition metals missed by 0.4 eV per atom on average, and a compound carries its elements' errors in proportion.", "The states at the Fermi level are averaged over about 0.1 eV.", "A label such as Au1 counts that element's sites, in the structure's order.", "The formation energy is relative to bcc V, fcc Ag and fcc Au.", "Our list of phases has no other structure of this formula, so none was compared.", "r²SCAN can give a metal moments that are too large, or that the real one lacks, and can choose the wrong order."], "structure": {"cell": {"a": 5.001, "b": 5.016, "c": 7.723, "alpha": 95.97, "beta": 91.7, "gamma": 98.61}, "sites": [["V", "1a", 0, 0, 0], ["Ag", "2i", 0.3678, 0.1866, 0.7258], ["Au", "2i", 0.0845, 0.5432, 0.1758], ["Au", "2i", 0.1709, 0.0876, 0.3559], ["Au", "2i", 0.2751, 0.6376, 0.5414], ["Au", "2i", 0.4588, 0.7382, 0.9104]], "relaxed_in": "r²SCAN", "before_relaxation": {"source": "a calculated one from the Alexandria database", "space_group": "P-1", "cell": {"a": 5.028, "b": 5.046, "c": 7.826, "alpha": 95.63, "beta": 91.99, "gamma": 98.69}, "sites": [["V", "1a", 0, 0, 0], ["Ag", "2i", 0.3651, 0.1852, 0.726], ["Au", "2i", 0.0849, 0.5441, 0.1755], ["Au", "2i", 0.1746, 0.0887, 0.3551], ["Au", "2i", 0.2738, 0.6376, 0.5413], ["Au", "2i", 0.4586, 0.7374, 0.9114]]}}, "values": {"formation_energy_eV_per_atom": -0.057, "energy_above_hull_meV_per_atom": 32, "cohesive_energy_eV_per_atom": 3.49, "band_gap_eV": 0.0, "states_at_fermi_level_per_eV_per_atom": 0.33, "unenhanced_sommerfeld_coefficient_mJ_per_K2_per_mol_of_atoms": 0.79, "density_g_per_cm3": 16.08, "volume_Å3_per_atom": 17.3, "magnetic_order": "antiferromagnetic", "kind_of_order_is_decided_in_this_method": true, "net_moment_μB_per_formula_unit": 0.0, "formation_energy_with_spin_orbit_eV_per_atom": -0.06, "band_gap_with_spin_orbit_eV": 0.0, "states_at_fermi_level_with_spin_orbit_per_eV_per_atom": 0.35, "dimensions_of_bonding": 3, "is_polar": false, "nearest_neighbours_Å": {"Au–Au": 2.79, "V–Au": 2.82, "Ag–Au": 2.86}, "neighbours": {"V": "10 Au (2 at 2.82, 4 at 2.86 and 4 at 2.88 Å) and 2 Ag at 2.98 Å [cuboctahedron]", "Ag": "11 Au at 2.86 to 2.96 Å and 1 V at 2.98 Å [cuboctahedron]", "Au1": "8 Au at 2.79 to 3.00 Å, 2 V at 2.86 and 2.88 Å and 2 Ag at 2.89 and 2.91 Å [cuboctahedron]", "Au2": "1 V at 2.82 Å, 3 Ag (1 at 2.86, 1 at 2.91 and 1 at 2.96 Å) and 8 Au at 2.87 to 2.97 Å [cuboctahedron]", "Au3": "9 Au at 2.86 to 3.00 Å and 3 Ag (1 at 2.88, 1 at 2.89 and 1 at 2.93 Å) [cuboctahedron]", "Au4": "7 Au at 2.81 to 2.96 Å, 2 V at 2.86 and 2.88 Å and 3 Ag (1 at 2.87, 1 at 2.89 and 1 at 2.94 Å) [cuboctahedron]"}, "lowest_mixture_of_other_formulas": [{"formula": "AgAu3", "space_group": "Pm-3m", "share_of_atoms": 0.727, "formation_energy_eV_per_atom": -0.06, "structure_is_from": "the Materials Project"}, {"formula": "VAu2", "space_group": "Immm", "share_of_atoms": 0.273, "formation_energy_eV_per_atom": -0.168, "structure_is_from": "the Materials Project"}], "energy_above_that_mixture_meV_per_atom": 32}, "run_times": {"relaxation_and_ground_state": ["The learned potential PET-OMat, first guess at the structure, which DFT may not use (11 atoms): 9 s on 4 vCPUs (AMD EPYC).", "r²SCAN single point (11 atoms, 60 k-points, spin-polarised): 31 s on 4 vCPUs (AMD EPYC).", "r²SCAN single point, 14 runs: from 13 s (11 atoms, 240 k-points, light settings) to 2.3 min (22 atoms, 270 k-points, spin-polarised) on 16 vCPUs (AMD EPYC), summing to 12 min.", "r²SCAN relaxation, 4 runs (spin-polarised): from 50 s (11 atoms, 224 k-points, 5 steps) to 2.8 min (22 atoms, 270 k-points, 4 steps) on 16 vCPUs (AMD EPYC), summing to 7.5 min.", "r²SCAN single point with band energies (22 atoms, 270 k-points, bands at 329 k-points, spin-polarised): 4.5 min on 16 vCPUs (AMD EPYC).", "r²SCAN single point with density of states (22 atoms, 60 k-points, 480-point k-mesh for the density of states, spin-polarised): 3.1 min on 16 vCPUs (AMD EPYC).", "r²SCAN+SOC single point with density of states (22 atoms, 60 k-points, 480-point k-mesh for the density of states): 8.5 min on 16 vCPUs (AMD EPYC).", "Together these used 9.5 vCPU-hours."]}}